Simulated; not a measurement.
{"formula": "CsHSO4", "space_group": "P2_1/c", "property": "elastic stiffness", "method": {"name": "r²SCAN, from the stresses under strains of about 1% with the atoms relaxed, at 0 K", "program": "dft", "known_error": "In our tests of r²SCAN on semiconductors and insulators without moments, the bulk modulus was typically 6% from the measured one (167 crystals), and the shear modulus 4%, mostly too high (57)."}, "notes": ["The constants are the independent ones, in Voigt's notation, with x along a and y in the plane of a and b.", "The first three moduli are a polycrystal's, as Hill's means of Reuss's and Voigt's bounds, and they give the sound speeds and the Debye temperature. The hydrostatic bulk modulus is a single crystal's, in the limit of zero pressure. The minimum conductivity is Cahill's estimate of what vibrations alone would carry in the same solid fully disordered, at high temperature, and isn't the crystal's.", "An elastically stable crystal can still have unstable vibrations.", "The remaining notes are on the crystal's structure and ground state.", "The gap in r²SCAN is typically 20 to 30% too narrow, by our tests."], "values": {"bulk_modulus_GPa": 18.4, "shear_modulus_GPa": 8.2, "young_modulus_GPa": 21.5, "poisson_ratio": 0.31, "elastically_stable": true, "elastic_constants_GPa": {"C11": 39.4, "C12": 12.3, "C13": 11.1, "C22": 32.4, "C23": 14.6, "C33": 23.8, "C44": 10.3, "C55": 7.4, "C66": 6.8, "C15": 0.8, "C25": -1.6, "C35": -3.9, "C46": -1.1}, "density_g_per_cm3": 3.32, "hydrostatic_bulk_modulus_GPa": 17.7, "bulk_modulus_bounds_GPa": [17.7, 19.1], "shear_modulus_bounds_GPa": [7.7, 8.7], "universal_anisotropy_index": 0.76, "bulk_over_shear_modulus": 2.24, "young_moduli_along_x_y_z_GPa": [32.1, 22.5, 14.7], "linear_compressibilities_along_x_y_z_per_TPa": [12.1, 13.0, 31.3], "longitudinal_sound_speed_km_per_s": 2.97, "transverse_sound_speed_km_per_s": 1.57, "mean_sound_speed_km_per_s": 1.76, "debye_temperature_K": 206, "minimum_lattice_thermal_conductivity_W_per_m_K": 0.53}, "measured": ["Measured: density 3.352 g/cm³ (289 K)."], "structure": {"cell": {"a": 7.783, "b": 8.172, "c": 7.732, "beta": 110.61}, "sites": [["Cs", "4e", 0.2147, 0.1292, 0.2088], ["H", "4e", 0.3701, 0.7049, 0.9529], ["S", "4e", 0.2479, 0.6316, 0.2216], ["O", "4e", 0.1025, 0.7507, 0.142], ["O", "4e", 0.1951, 0.0014, 0.8167], ["O", "4e", 0.3323, 0.5729, 0.0901], ["O", "4e", 0.4134, 0.727, 0.368]], "relaxed_in": "r²SCAN", "starting_structure": "a measured one from the Crystallography Open Database"}, "ground_state": {"method": "r²SCAN", "program": "dft", "energy_above_hull_meV_per_atom": 0, "magnetic_order": "none"}, "run_times": {"this_property": ["r²SCAN relaxation in a fixed cell for the elastic constants, 9 runs (28 atoms, 40 k-points): from 19 s (5 steps) to 45 s (7 steps) on 16 vCPUs, summing to 4.8 min."]}}